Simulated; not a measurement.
{"material": "amorphous Al₀.₉Mg₀.₁O₁.₄₅ on 4H-SiC", "family": "amorphous insulators on GaN and silicon carbide", "design": {"channel": "4H-SiC", "host": "Al", "guest": "Mg", "share": 0.1, "nitrogen": 0}, "what": "one cell of amorphous Al₀.₉Mg₀.₁O₁.₄₅", "formula": "Al46Mg5O74", "method": "Quenched from the melt with the learned potential PET-MAD, which also gave the vibrations, and relaxed with its cell in r²SCAN (our DFT code). The gap with vibrations is from one snapshot, so its difference from the gap at rest is noisy. A gap is at Γ. It passes over one filled level for every 20 anions, and up to as many empty ones that are spread over fewer than ten atoms. Our DFT code is version 0.2.0, and VASP is version 6.6.1, in our patched build r10. PET-MAD gives forces in two ways, as the gradient of its energy and by a quicker direct prediction, which needn't agree with it. This cell was quenched with the gradient, and the glasses in the method's own check against measurements with the direct forces. The optical permittivity is from r²SCAN in VASP.", "check_against_measurements": {"summary": "Barriers for holes were compared with 18 photoemission values from three groups, mostly of simple oxides on GaN. A change of insulator within one group's values was 0.63 eV off, against 1.03 eV for predicting no change, but among the metal oxides alone it was hardly better than predicting no change. Barriers for electrons failed the same check (1.6 eV off, no better than no change), and oxynitrides, the interface's own dipole and the other properties are unchecked.", "properties": {"barrier for holes": {"bar": "missed, with an error in a change of 0.63 eV, where 0.5 was allowed and predicting no change gives 1.03", "least_change_taken_as_resolved": "0.65 eV"}}, "failed": {"barrier for electrons": "an error in a change of 1.63 eV, against a bar of 0.50 and 1.60 for predicting no change"}}, "known_limit": "Against 12 measured cases on GaN and SiC, ten of this method's conduction edges were within about 0.8 eV, as often high as low. MgO's was about 3 eV too low, and that of an oxide of Al and Ti 1.5 eV too high. So a change in the barrier for electrons between insulators was no better than predicting none.", "caveats": ["By our own rule, a cell is partly crystallised if its cations' strongest Bragg peak is over half a perfect crystal's. Glassy ones have 0.15 to 0.4 of it, and some lie between.", "The hybrid's gaps of these glasses can miss those of real films by about 2 eV either way. Silica's is 9.9 eV against a measured 8.9 (Afanas'ev and Stesmans, 2000), and MgO's barriers on GaN are 2.3 eV for holes and 0.1 for electrons, against a measured 1.2 and 2.8 (Supardan and colleagues, 2019)."], "quench_ps": 14.1, "partly_crystallised": false, "density_g_cm3": 3.023, "optical_permittivity_zz": 2.739, "gap_ev": {"r2scan": 4.112, "hse06": 5.176, "dielectric_dependent_pbe0": 7.07, "dielectric_dependent_pbe0_with_vibrations": 6.975}, "cations": {"Al": {"anions_around": 4.37, "median_bond_angstrom": 1.791}, "Mg": {"anions_around": 5.0, "median_bond_angstrom": 2.098}}, "largest_force_left_ev_angstrom": 0.014, "structure_from_learned_potential": {"lattice_angstrom": [[11.174, 0.0, 0.0], [0.0, 11.174, 0.0], [0.0, 0.0, 11.174]], "sites_fractional": [["Mg", 0.0978, 0.5995, 0.6546], ["O", 0.121, 0.4567, 0.5174], ["O", 0.0941, 0.5739, 0.8396], ["O", 0.5769, 0.1211, 0.3382], ["O", 0.4766, 0.0406, 0.5519], ["O", 0.3461, 0.8111, 0.5487], ["O", 0.0727, 0.2346, 0.6151], ["Al", 0.9635, 0.9832, 0.8682], ["O", 0.2769, 0.9715, 0.9918], ["Mg", 0.7199, 0.6976, 0.0418], ["O", 0.0711, 0.0581, 0.7764], ["O", 0.5288, 0.8795, 0.3809], ["O", 0.1019, 0.6759, 0.4822], ["O", 0.046, 0.3238, 0.8729], ["Al", 0.0885, 0.7992, 0.2578], ["O", 0.2616, 0.2909, 0.9551], ["Al", 0.6866, 0.9329, 0.783], ["Al", 0.902, 0.8932, 0.6215], ["Mg", 0.3722, 0.9821, 0.8358], ["Al", 0.5574, 0.7104, 0.8479], ["O", 0.9095, 0.5639, 0.4369], ["Al", 0.5978, 0.9225, 0.0707], ["Al", 0.852, 0.4886, 0.5681], ["Al", 0.7271, 0.2004, 0.7327], ["Al", 0.6705, 0.5715, 0.2852], ["Mg", 0.889, 0.2495, 0.9445], ["Al", 0.8781, 0.7152, 0.4225], ["O", 0.0419, 0.8371, 0.652], ["O", 0.6646, 0.0692, 0.094], ["Al", 0.382, 0.4869, 0.2815], ["Al", 0.038, 0.2143, 0.7639], ["Al", 0.1934, 0.5853, 0.1234], ["O", 0.5347, 0.6781, 1.0], ["O", 0.8795, 0.2008, 0.7638], ["Al", 0.4679, 0.006, 0.3098], ["Al", 0.1976, 0.997, 0.3946], ["Al", 0.6154, 0.1466, 0.9609], ["O", 0.6362, 0.8736, 0.9244], ["O", 0.2143, 0.8446, 0.3461], ["O", 0.9536, 0.0796, 0.991], ["Al", 0.3387, 0.2619, 0.8213], ["O", 0.8833, 0.6746, 0.944], ["Al", 0.463, 0.5941, 0.4779], ["O", 0.9854, 0.4116, 0.2936], ["Al", 0.3325, 0.2447, 0.3244], ["O", 0.2476, 0.3746, 0.7283], ["Al", 0.6852, 0.7074, 0.6148], ["O", 0.7332, 0.7014, 0.3535], ["O", 0.322, 0.5962, 0.4017], ["O", 0.3316, 0.1303, 0.7343], ["Al", 0.8472, 0.3616, 0.355], ["Al", 0.7338, 0.0916, 0.2419], ["O", 0.4565, 0.8112, 0.7812], ["Al", 0.1406, 0.9518, 0.6802], ["Al", 0.2247, 0.2974, 0.1096], ["O", 0.3226, 0.1826, 0.1652], ["O", 0.7366, 0.4941, 0.8957], ["O", 0.6721, 0.823, 0.1613], ["O", 0.21, 0.0167, 0.5512], ["Al", 0.1871, 0.3343, 0.5796], ["O", 0.6978, 0.2769, 0.9469], ["O", 0.3335, 0.073, 0.3568], ["Al", 0.604, 0.1269, 0.5054], ["Al", 0.3342, 0.1144, 0.5765], ["O", 0.1081, 0.6345, 0.2514], ["O", 0.9261, 0.0094, 0.5165], ["O", 0.7006, 0.5395, 0.5773], ["O", 0.655, 0.0867, 0.818], ["Al", 0.6701, 0.8397, 0.3158], ["Al", 0.6, 0.4116, 0.5959], ["O", 0.5197, 0.5597, 0.7994], ["O", 0.7503, 0.9684, 0.353], ["O", 0.0797, 0.2277, 0.1357], ["O", 0.1269, 0.4493, 0.0694], ["O", 0.9522, 0.8242, 0.3348], ["Al", 0.4422, 0.5467, 0.0048], ["O", 0.4628, 0.3469, 0.7955], ["O", 0.2532, 0.3745, 0.2601], ["Al", 0.3695, 0.0676, 0.0722], ["O", 0.8652, 0.3629, 0.0785], ["Al", 0.162, 0.871, 0.0108], ["O", 0.8857, 0.0617, 0.2187], ["O", 0.2979, 0.2501, 0.4935], ["Al", 0.6108, 0.3037, 0.344], ["O", 0.8458, 0.9357, 0.7683], ["O", 0.5205, 0.5676, 0.3289], ["O", 0.0874, 0.9146, 0.1425], ["Al", 0.2459, 0.7269, 0.4523], ["O", 0.546, 0.7099, 0.5409], ["Al", 0.3774, 0.4958, 0.7442], ["O", 0.5521, 0.4309, 0.0154], ["O", 0.0715, 0.0496, 0.3248], ["Al", 0.0038, 0.3695, 0.1442], ["O", 0.4622, 0.1095, 0.9526], ["O", 0.2853, 0.6192, 0.6816], ["Al", 0.0371, 0.6925, 0.9212], ["O", 0.4631, 0.9671, 0.1557], ["O", 0.5848, 0.2853, 0.4995], ["O", 0.1583, 0.7114, 0.0343], ["O", 0.6355, 0.8825, 0.6407], ["O", 0.7227, 0.5551, 0.141], ["O", 0.6719, 0.3471, 0.7191], ["O", 0.4577, 0.4777, 0.5839], ["O", 0.4637, 0.3407, 0.3003], ["Al", 0.1671, 0.4342, 0.8903], ["Al", 0.7214, 0.4285, 0.041], ["O", 0.8626, 0.3416, 0.5105], ["Al", 0.5967, 0.4153, 0.8528], ["Al", 0.8229, 0.5972, 0.8187], ["O", 0.3491, 0.5585, 0.1415], ["Al", 0.9211, 0.9856, 0.3589], ["O", 0.7056, 0.7022, 0.7733], ["O", 0.7565, 0.2385, 0.2979], ["O", 0.8234, 0.7703, 0.5581], ["Al", 0.3285, 0.7653, 0.7039], ["O", 0.7069, 0.4356, 0.3482], ["O", 0.7297, 0.1286, 0.5926], ["Mg", 0.9055, 0.1787, 0.5669], ["Al", 0.0213, 0.0735, 0.1448], ["Al", 0.0659, 0.5375, 0.3938], ["O", 0.3176, 0.5151, 0.9065], ["O", 0.0441, 0.8532, 0.9079], ["Al", 0.5041, 0.8685, 0.5449], ["O", 0.9117, 0.5563, 0.6942], ["O", 0.2469, 0.8811, 0.7662]]}, "structure_after_r2scan": {"lattice_angstrom": [[11.396, -0.123, 0.071], [-0.123, 10.976, -0.17], [0.071, -0.17, 11.186]], "sites_fractional": [["Mg", 0.1011, 0.5989, 0.6559], ["O", 0.1168, 0.4537, 0.5179], ["O", 0.0942, 0.5693, 0.8405], ["O", 0.5809, 0.118, 0.3394], ["O", 0.4782, 0.041, 0.5506], ["O", 0.3529, 0.808, 0.5457], ["O", 0.0688, 0.2327, 0.6136], ["Al", 0.9668, 0.9757, 0.8681], ["O", 0.2808, 0.9644, 0.9913], ["Mg", 0.717, 0.6881, 0.0407], ["O", 0.069, 0.0585, 0.7772], ["O", 0.5316, 0.8772, 0.3796], ["O", 0.1126, 0.6756, 0.4877], ["O", 0.0499, 0.3199, 0.8771], ["Al", 0.0893, 0.7993, 0.2573], ["O", 0.2644, 0.2899, 0.955], ["Al", 0.69, 0.9334, 0.7836], ["Al", 0.9028, 0.8959, 0.6214], ["Mg", 0.3738, 0.9829, 0.8349], ["Al", 0.5549, 0.7223, 0.8514], ["O", 0.9118, 0.5691, 0.4399], ["Al", 0.5925, 0.9138, 0.0711], ["Al", 0.8502, 0.4939, 0.5686], ["Al", 0.7276, 0.2042, 0.7344], ["Al", 0.6664, 0.5675, 0.2843], ["Mg", 0.892, 0.2458, 0.947], ["Al", 0.8707, 0.7171, 0.4187], ["O", 0.0377, 0.8403, 0.652], ["O", 0.6666, 0.0617, 0.0967], ["Al", 0.3832, 0.4849, 0.2781], ["Al", 0.0347, 0.2144, 0.762], ["Al", 0.196, 0.586, 0.1273], ["O", 0.5297, 0.6853, 0.0025], ["O", 0.8778, 0.2078, 0.7636], ["Al", 0.4699, 0.0029, 0.312], ["Al", 0.199, 0.9989, 0.3938], ["Al", 0.62, 0.1415, 0.9671], ["O", 0.6313, 0.8742, 0.9211], ["O", 0.2158, 0.8439, 0.3429], ["O", 0.952, 0.0742, 0.9924], ["Al", 0.3341, 0.2663, 0.8167], ["O", 0.8816, 0.6759, 0.9448], ["Al", 0.4621, 0.5929, 0.4765], ["O", 0.9837, 0.4119, 0.2938], ["Al", 0.3321, 0.2426, 0.3228], ["O", 0.2441, 0.3736, 0.7278], ["Al", 0.6833, 0.7118, 0.6158], ["O", 0.7326, 0.7004, 0.3493], ["O", 0.3251, 0.593, 0.4004], ["O", 0.3342, 0.1293, 0.7329], ["Al", 0.8439, 0.3652, 0.3526], ["Al", 0.7392, 0.0873, 0.2403], ["O", 0.4533, 0.8153, 0.7814], ["Al", 0.1416, 0.953, 0.6787], ["Al", 0.2246, 0.2931, 0.1089], ["O", 0.3154, 0.1755, 0.1646], ["O", 0.728, 0.5025, 0.8975], ["O", 0.6704, 0.8192, 0.1594], ["O", 0.2127, 0.0153, 0.5502], ["Al", 0.1837, 0.3328, 0.5782], ["O", 0.705, 0.2731, 0.9629], ["O", 0.3379, 0.0715, 0.3578], ["Al", 0.6062, 0.1271, 0.5061], ["Al", 0.3377, 0.1145, 0.5743], ["O", 0.11, 0.6327, 0.2554], ["O", 0.9232, 0.0114, 0.5172], ["O", 0.7016, 0.541, 0.5826], ["O", 0.6603, 0.0887, 0.8204], ["Al", 0.6699, 0.8383, 0.3138], ["Al", 0.5981, 0.4135, 0.5993], ["O", 0.5169, 0.5687, 0.7974], ["O", 0.7542, 0.9671, 0.3516], ["O", 0.0793, 0.2273, 0.1351], ["O", 0.1316, 0.4477, 0.0711], ["O", 0.9543, 0.8218, 0.3345], ["Al", 0.438, 0.5499, 0.0057], ["O", 0.4564, 0.3538, 0.7881], ["O", 0.2574, 0.3727, 0.2588], ["Al", 0.3732, 0.0607, 0.0743], ["O", 0.8742, 0.3747, 0.0718], ["Al", 0.1622, 0.869, 0.0112], ["O", 0.8907, 0.0636, 0.2231], ["O", 0.2959, 0.2503, 0.4935], ["Al", 0.6096, 0.3, 0.3427], ["O", 0.8467, 0.9352, 0.7703], ["O", 0.5193, 0.5666, 0.3257], ["O", 0.0869, 0.9156, 0.1424], ["Al", 0.2505, 0.727, 0.4471], ["O", 0.5503, 0.7091, 0.5374], ["Al", 0.3761, 0.4995, 0.743], ["O", 0.5446, 0.4328, 0.008], ["O", 0.074, 0.0494, 0.3302], ["Al", 0.0064, 0.3717, 0.1429], ["O", 0.4697, 0.1011, 0.9586], ["O", 0.2855, 0.6177, 0.683], ["Al", 0.0344, 0.6865, 0.9249], ["O", 0.4624, 0.9615, 0.1577], ["O", 0.5859, 0.2861, 0.4992], ["O", 0.1539, 0.7087, 0.0392], ["O", 0.6351, 0.8851, 0.6418], ["O", 0.7169, 0.5483, 0.1405], ["O", 0.6648, 0.3485, 0.7244], ["O", 0.4592, 0.4789, 0.5828], ["O", 0.465, 0.3354, 0.2987], ["Al", 0.1682, 0.434, 0.8919], ["Al", 0.725, 0.4232, 0.036], ["O", 0.8604, 0.3447, 0.5073], ["Al", 0.5861, 0.4283, 0.8502], ["Al", 0.8171, 0.603, 0.8171], ["O", 0.3485, 0.5614, 0.1429], ["Al", 0.9243, 0.9864, 0.3598], ["O", 0.7039, 0.7087, 0.7744], ["O", 0.7546, 0.241, 0.2892], ["O", 0.82, 0.773, 0.5568], ["Al", 0.3296, 0.767, 0.7007], ["O", 0.7052, 0.4375, 0.353], ["O", 0.7291, 0.1319, 0.5924], ["Mg", 0.9029, 0.1843, 0.5657], ["Al", 0.0206, 0.0723, 0.1427], ["Al", 0.0657, 0.539, 0.3982], ["O", 0.3163, 0.5195, 0.9065], ["O", 0.0486, 0.8484, 0.9072], ["Al", 0.5074, 0.8683, 0.5441], ["O", 0.9096, 0.5602, 0.697], ["O", 0.2468, 0.8838, 0.7596]]}, "run_times": ["r²SCAN and HSE06 on the channel's crystal in our DFT code (8 atoms): 8 s on 16 vCPUs (Intel Xeon).", "melt and quench of the insulator on the channel with PET-MAD, 10 runs (300 atoms): 1,338 to 4,413 s each on 16 vCPUs (AMD EPYC).", "r²SCAN relaxation of the stack in our DFT code, 10 runs (396 atoms): 213 to 450 s each on 16 vCPUs (Intel Xeon).", "melt, quench and vibrations of the glass with PET-MAD, on its energy's gradient, 6 runs (125 atoms): 2,507 to 2,859 s each on 4 vCPUs (Intel Xeon).", "r²SCAN relaxation of the glass in our DFT code, 6 runs (125 atoms): 58 to 301 s each on 16 vCPUs (AMD EPYC, Intel Xeon).", "levels of the glass in our DFT code, once with HSE06 and twice with dielectric-dependent PBE0, 6 runs (125 atoms): 125 to 426 s each on 16 vCPUs (AMD EPYC, Intel Xeon)."]}